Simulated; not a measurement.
{"formula": "NbS2Br2", "space_group": "C2/m", "property": "lattice thermal conductivity", "of": {"temperature_K": 600}, "method": {"name": "the phonons' Boltzmann equation with three-phonon, four-phonon and isotope scattering, and wave-like tunnelling between branches, on forces from r²SCAN+rVV10", "program": "The DFT code, phono3py 4.13 and FourPhonon 1.3, with our own scripts for the force constants", "known_error": "In our test of r²SCAN+rVV10 near 300 K on 14 crystals of layers or chains, and none of molecules, it was typically a factor of 1.4 from the measured value, and mostly too high."}, "notes": ["The crystal is taken as perfectly ordered, and any mixing of its elements on one kind of site, as in a solid solution, would usually lower the conductivity, and greatly if their masses differ widely.", "The conductivity is a mean over directions, for the perfect lattice as it is at 0 K, whether or not that survives to this temperature.", "The force constants were fitted to the forces in 142 randomly displaced supercells, with Born charges found by perturbation theory with r²SCAN.", "Across weak bonds the value is the least sure: in three layered crystals, other random supercells moved it by 11 to 24%, and the ratio of the best direction to the worst by up to 37%.", "The strongest bonds set the cubic forces' share, which says little of a loosely held atom.", "The carriers' medians are weighted by the heat that each mode carries, and that of the free path needn't be the product of the other two. These medians follow whichever modes still carry the heat, so more scattering can raise them.", "The carriers' speed along a direction is only its part that way, and the figures that name no direction are of the mean.", "Branches are counted from the lowest at each wavevector.", "The phonons' mesh has 990 wavevectors, and a listed mode's share of the heat is that of all its equivalent wavevectors together. The modes nearest Γ also stand for the longer waves that the mesh misses, so their shares, and those of the lowest frequencies, depend on the mesh.", "Tunnelling between branches is in the conductivity, and is left out of the shares of the heat and of the medians.", "An element's sites are numbered in the order in which the structure lists them.", "Wavevectors q are in the reciprocal axes of the conventional cell.", "The remaining notes are on the crystal's structure and ground state.", "The gap in r²SCAN+rVV10 is typically 20 to 30% too narrow, by our tests."], "structure": {"cell": {"a": 6.593, "b": 11.357, "c": 6.918, "beta": 110.16}, "sites": [["Nb", "4g", 0, 0.1256, 0], ["S", "4i", 0.1419, 0, 0.3131], ["S", "4i", 0.3261, 0, 0.1338], ["Br", "8j", 0.2302, 0.2036, 0.7635]], "relaxed_in": "r²SCAN+rVV10", "starting_structure": "a calculated one from the Materials Project"}, "values": {"conductivity_W_per_m_K": 2.3, "conductivity_by_axis_W_per_m_K": {"a": 2.8, "b": 3.8, "c": 0.8}, "principal_conductivities_W_per_m_K": [0.52, 2.8, 3.8], "isotopically_pure_conductivity_W_per_m_K": 2.3, "conductivity_in_100_nm_grains_W_per_m_K": 1.8, "conductivity_by_axis_within_one_100_nm_grain_W_per_m_K": {"a": 2.1, "b": 2.9, "c": 0.62}, "frequency_below_which_heat_is_carried_in_100_nm_grains_cm-1": {"50%": 49, "90%": 105}, "percent_of_heat_by_the_lowest_three_branches_in_100_nm_grains": 77, "lattice_thermal_diffusivity_mm2_per_s": 1.4, "isochoric_heat_capacity_MJ_per_m3_K": 1.65, "heat_carriers": {"median_free_path_nm": 22, "median_speed_km_per_s": 2.4, "median_lifetime_ps": 8.0, "percent_of_heat_capacity_that_carries_half_the_heat": 1.4}, "heat_carriers_along_the_best_direction": {"median_speed_km_per_s": 2.3, "median_lifetime_ps": 8.0, "percent_of_heat_capacity_that_carries_half_the_heat": 0.89}, "heat_carriers_along_the_worst_direction": {"median_speed_km_per_s": 1.3, "median_lifetime_ps": 18, "percent_of_heat_capacity_that_carries_half_the_heat": 0.14}, "frequency_below_which_heat_is_carried_cm-1": {"50%": 40, "90%": 98}, "percent_of_heat_by_frequency_cm-1": {"0 to 20": 15, "20 to 40": 35, "40 to 60": 23, "60 to 80": 12, "80 to 100": 5, "100 to 120": 5, "over 120": 4}, "percent_of_heat_by_branch": {"1": 19, "2": 28, "3": 35, "4": 4, "5": 1, "6": 3, "7 to 30": 10}, "modes_that_carry_the_most_heat": [{"branch": 3, "at": "q = (0, 1/5, 1/9)", "equivalent_wavevectors": 4, "frequency_cm-1": 29, "speed_km_per_s": 4.2, "lifetime_ps": 32, "percent_of_heat": 3.0}, {"branch": 3, "at": "q = (0, 1/5, 0)", "equivalent_wavevectors": 2, "frequency_cm-1": 27, "speed_km_per_s": 4.6, "lifetime_ps": 42, "percent_of_heat": 3.0}, {"branch": 3, "at": "q = (1/11, 0, 0)", "equivalent_wavevectors": 2, "frequency_cm-1": 19, "speed_km_per_s": 4.0, "lifetime_ps": 46, "percent_of_heat": 1.8}, {"branch": 3, "at": "q = (1/11, 0, −1/9)", "equivalent_wavevectors": 2, "frequency_cm-1": 19, "speed_km_per_s": 3.9, "lifetime_ps": 41, "percent_of_heat": 1.8}, {"branch": 3, "at": "q = (1/11, 1/5, 0)", "equivalent_wavevectors": 4, "frequency_cm-1": 35, "speed_km_per_s": 4.4, "lifetime_ps": 14, "percent_of_heat": 1.4}, {"branch": 3, "at": "q = (1/11, 1/5, −1/9)", "equivalent_wavevectors": 4, "frequency_cm-1": 36, "speed_km_per_s": 4.4, "lifetime_ps": 13, "percent_of_heat": 1.3}, {"branch": 2, "at": "q = (1/11, 1/5, 0)", "equivalent_wavevectors": 4, "frequency_cm-1": 18, "speed_km_per_s": 2.5, "lifetime_ps": 37, "percent_of_heat": 1.2}, {"branch": 2, "at": "q = (1/11, 1/5, −1/9)", "equivalent_wavevectors": 4, "frequency_cm-1": 18, "speed_km_per_s": 2.4, "lifetime_ps": 31, "percent_of_heat": 0.9}], "heat_capacity_weighted_anharmonic_linewidth_percent_of_frequency": 3.3, "that_linewidth_without_four_phonon_scattering_percent": 1.7, "cubic_forces_at_classical_thermal_displacements_percent_of_harmonic": 21, "four_phonon_percent_of_heat_carrying_phonons_scattering": 11, "tunnelling_percent_of_conductivity": 7}, "ground_state": {"method": "r²SCAN+rVV10", "program": "dft", "energy_above_hull_meV_per_atom": 0, "magnetic_order": "none"}, "notes_on_the_results": {"notes": ["The direction of the lowest principal value lies 1° from the normal to a and b.", "The conductivity would be 13% higher without four-phonon scattering, and 3% lower in the relaxation-time approximation.", "Our own correction for the longest sound waves, which phono3py's mesh samples poorly, gives 9% of the conductivity.", "The grains' walls are taken to scatter every phonon. The conductivity in grains includes 0.16 W/(m K) of tunnelling, which was calculated again with the walls' scattering added to the modes' widths. The values by axis within one grain include tunnelling.", "Tunnelling isn't calculated again for the mean values without four-phonon scattering and with one isotope of each element, but is held at 0.16 W/(m K).", "By the fitted force constants, the lowest optical mode at Γ is 69 cm⁻¹, with 78% of its kinetic energy on Br and 22% on S (11% on S2 and 11% on S1); and the lowest mode of the waves that double the cell, at q = (0, 0, 1/2), is 17 cm⁻¹, moving the atoms mostly along a, with 50% of its kinetic energy on Br, 30% on Nb and 21% on S (10% on S1 and 10% on S2). Under 40 cm⁻¹ the fit can be off by tens of cm⁻¹, and can hide a weak instability. A mode can be low because its atoms are heavy, so these shares needn't show which atom is held most loosely.", "A separate calculation of its harmonic spectrum, by frozen waves, found no imaginary mode at its own wavevectors."]}, "run_times": {"this_property": ["Drawing of randomly displaced supercells: 2 s on 4 vCPUs (AMD EPYC).", "r²SCAN+rVV10 single point, 144 runs: from 6 s (40 atoms, 2×2×2 k-mesh) to 17 s (30 atoms, 32 k-points) on 16 vCPUs (AMD EPYC), summing to 24 min.", "r²SCAN+rVV10 single point, 2 runs (30 atoms, 2×2×2 k-mesh): 17 s each on 4 vCPUs (AMD EPYC).", "r²SCAN DFPT permittivity and Born charges with their ground state (10 atoms, 63 k-points, further k-points of its own for the field's response): 18 s on 16 vCPUs (AMD EPYC).", "phono3py and FourPhonon, phonon Boltzmann transport with three-phonon scattering and randomly sampled four-phonon processes, after a fit of force constants to given forces (10 atoms, 990 three-phonon q-points): 5.6 min on 16 vCPUs (AMD EPYC).", "Together these used 7.9 vCPU-hours."]}}